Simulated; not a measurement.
{"formula": "FeCrO3", "space_group": "R-3", "property": "Bader charges", "method": {"name": "r²SCAN+U (U = 2.5 eV on Fe and 1 eV on Cr), with Bader's analysis of the density", "program": "our DFT code", "known_error": "In our tests on over 100 crystals, our DFT code's and VASP's mean charges of an element differed by 0.01 e in the median, and by about 0.3 e at most, in perchlorates, where our DFT code's match a calculation with all the electrons."}, "notes": ["A Bader charge is not an oxidation state: in a salt it's usually smaller, and in an alloy it also counts how the atoms share the space.", "Our own script averages the atoms' charges, and gives any maximum of the density on a bond between two like atoms of a non-metal or metalloid to those atoms.", "The remaining notes are on the crystal's structure and ground state.", "In our tests on oxides, the gap in r²SCAN with a U missed measured ones by 0.5 eV on average, and was about as often too wide as too narrow.", "r²SCAN+U can choose the wrong magnetic order, or give one to a crystal that really has none."], "values": {"mean_charges_e": {"Fe": 1.89, "Cr": 1.89, "O": -1.26}, "mean_basin_volumes_Å3": {"Fe": 7.8, "Cr": 7.6, "O": 11.4}}, "structure": {"cell": {"a": 5.028, "c": 13.619}, "sites": [["Fe", "6c", 0, 0, 0.1409], ["Cr", "6c", 0, 0, 0.3459], ["O", "18f", 0.0064, 0.3077, 0.2519]], "relaxed_in": "r²SCAN+U (U = 2.5 eV on Fe and 1 eV on Cr)", "starting_structure": "a calculated one from the Materials Project"}, "ground_state": {"method": "r²SCAN+U", "program": "our DFT code", "energy_above_hull_meV_per_atom": 5, "magnetic_order": "ferrimagnetic"}, "run_times": {"this_property": ["Our DFT code, r²SCAN+U single point with Bader charges (10 atoms, 432 k-points, spin-polarised): 16 s on 16 vCPUs (AMD EPYC)."]}}